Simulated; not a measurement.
{"formula": "CoBr2", "space_group": "P-3m1", "property": "lattice thermal conductivity", "of": {"temperature_K": 600}, "method": {"name": "the phonons' Boltzmann equation with three-phonon, four-phonon and isotope scattering but none by spins, and wave-like tunnelling between branches, on forces from r²SCAN+U+rVV10", "program": "The DFT code, phono3py 4.13 and FourPhonon 1.3, with our own scripts for the force constants", "known_error": "In our tests near 300 K, some in PBEsol, crystals that were too anharmonic for this method or had imaginary modes came out at 0.3 to 4 times the measured value."}, "notes": ["The forces are those of the antiferromagnetic state that was calculated, at 0 K. Heat that the spins carry is left out, and so is their scattering of phonons. That scattering would lower the lattice's part, above all where the spins are disordered. In our test at 300 K, MnF₂, MnO and MnTe, and NiO and Fe₂O₃ with a U, came out at 0.7 to 1.4 times their measured conductivities, but Cr₂O₃ at 3.4 times.", "Wavevectors q are in the reciprocal axes of the conventional cell.", "The remaining notes are on the crystal's structure and ground state.", "In our tests on five chlorides and bromides, the gap in r²SCAN with a U was up to 1.5 eV too narrow.", "r²SCAN+U+rVV10 can choose the wrong magnetic order, or give one to a crystal that really has none."], "caution": "Some of these results are doubtful; see the notes after them.", "structure": {"cell": {"a": 3.745, "c": 6.101}, "sites": [["Co", "1a", 0, 0, 0], ["Br", "2d", "1/3", "2/3", 0.2356]], "relaxed_in": "r²SCAN+U+rVV10 (U = 2.3 eV on Co)", "starting_structure": "a calculated one from the Materials Project"}, "values": {"conductivity_W_per_m_K": null}, "ground_state": {"method": "r²SCAN+U+rVV10", "program": "dft", "energy_above_hull_meV_per_atom": 0, "magnetic_order": "antiferromagnetic"}, "notes_on_the_results": {"notes": ["The conductivity isn't settled, since in displacements as large as thermal motion's at 600 K the cubic forces are 30.4% of the harmonic ones, and we trust force constants of the lattice at rest only up to 30%. Its phonons' widths are on average 6.8% of their frequencies. The fitted force constants give no imaginary phonon.", "The solution itself came to 1.69 W/(m K), as a mean over directions. That and the figures below may be far off, and count as no values. In our tests, crystals that were too anharmonic mostly came out at 0.4 to 0.9 times their measured conductivities, but CuI at 4 times. The force constants were fitted to the forces in 92 randomly displaced supercells, with Born charges found by perturbation theory with PBEsol+U, on the crystal as relaxed in that, with a U of 3.32 eV on Co.", "By direction, the solution came to 2.33 W/(m K) in the plane of a and b, and 0.41 along c. Across weak bonds the value is the least sure: in three layered crystals, other random supercells moved it by 11 to 24%, and the ratio of the best direction to the worst by up to 37%.", "The heat capacity is 1.66 MJ/(m³ K). In displacements as large as classical thermal motion's, the cubic forces are 30% of the harmonic ones. The strongest bonds set that figure, which says little of a loosely held atom. Over all the modes, most of which carry little heat, the phonons' widths are on average 6.8% of their frequencies. Four-phonon collisions make 14% of the scattering of those that carry the heat.", "Half of the heat is carried by phonons below 56 cm⁻¹, and nine tenths below 112, in a spectrum that reaches 221. Half is carried by free paths of over 6.7 nm, in modes that hold 4.4% of the heat capacity. Half is carried by phonons that are faster than 2.0 km/s, and half by those that live longer than 2.6 ps. These medians follow whichever modes still carry the heat, so more scattering can raise them. Those figures are of the mean over directions. In the worst one, half of the heat is carried by modes that hold 0.17% of the heat capacity, and the carriers' velocities have a median component that way of 1.3 km/s, and their lifetimes a median of 12 ps. In the best, those are 3.2%, 1.8 km/s and 2.4 ps.", "By frequency, in steps of 20 cm⁻¹ from zero, the shares of the heat are 14, 23, 16, 22, 12, 6 and 4%, with 3% above 140. By branch, counted from the lowest at each wavevector, the first 6 carry 22, 32, 35, 4, 4 and 0%, and the other 3 together 3%.", "These are the 8 modes with the largest shares of the heat on this mesh of 5,733 wavevectors, each with its number of equivalent wavevectors, its frequency, speed and lifetime, and their joint share: branch 3 at q = (1/21, 0, 0), ×6, 19 cm⁻¹, 3.9 km/s, 22 ps, 2.4%; branch 3 at q = (1/21, 0, 1/13), ×6, 20 cm⁻¹, 3.6 km/s, 24 ps, 2.0%; branch 3 at q = (0, 0, 1/13), ×2, 10 cm⁻¹, 2.3 km/s, 120 ps, 1.4%; branch 2 at q = (1/21, 0, 0), ×6, 11 cm⁻¹, 2.2 km/s, 34 ps, 1.2%; branch 3 at q = (1/21, 1/21, 1/13), ×12, 33 cm⁻¹, 3.6 km/s, 7.5 ps, 1.0%; branch 3 at q = (0, 1/21, 1/13), ×6, 20 cm⁻¹, 3.7 km/s, 12 ps, 1.0%; branch 2 at q = (0, 1/21, 1/13), ×6, 11 cm⁻¹, 2.0 km/s, 32 ps, 0.8%; branch 1 at q = (0, 1/21, 1/13), ×6, 10 cm⁻¹, 1.8 km/s, 38 ps, 0.8%. The modes nearest Γ also stand for the longer waves that the mesh misses, so their shares, and those of the lowest frequencies, depend on the mesh.", "It would be 19% higher without four-phonon scattering, the same with one isotope of each element, and 5% lower by relaxation times, which treat every collision as resisting the flow. Tunnelling between modes gives 7% of it, or 0.12 W/(m K), which is left out of the shares of the heat above. Our own correction for the longest sound waves, which phono3py's mesh samples poorly, gives 4% of the conductivity. In grains of 100 nm, whose walls scatter every phonon, it is 1.50 W/(m K), or 89% as much. That includes 0.12 W/(m K) of tunnelling, which was calculated again with the walls' scattering added to the modes' widths. Of the heat in those grains, tunnelling aside, half is carried below 61 cm⁻¹ and nine tenths below 116, and the lowest three branches carry 87%. With tunnelling, the conductivity within such a grain is 2.09 W/(m K) along a, 2.09 along b and 0.31 along c. Tunnelling isn't calculated again for the mean values without four-phonon scattering and with one isotope of each element, but is held at 0.12 W/(m K).", "By the fitted force constants, the lowest optical mode at Γ is 101 cm⁻¹, moving the atoms mostly perpendicular to c, with 100% of its kinetic energy on Br; and the lowest mode of the waves that double the cell, at A, is 21 cm⁻¹, moving the atoms mostly perpendicular to c, with 72% of its kinetic energy on Br and 28% on Co. Under 40 cm⁻¹ the fit can be off by tens of cm⁻¹, and can hide a weak instability. A mode can be low because its atoms are heavy, so these shares needn't show which atom is held most loosely.", "At 600 K its phonons are strongly damped. Heat then also shifts their frequencies, which is left out, and can change the value by a third or more.", "A separate calculation of its harmonic spectrum, by frozen waves, found no imaginary mode at its own wavevectors."]}, "run_times": {"this_property": ["Drawing of randomly displaced supercells: 1 s on 4 vCPUs (AMD EPYC).", "r²SCAN+U+rVV10 single point, 58 runs (spin-polarised): from 11 s (30 atoms, 4 k-points) to 32 s (30 atoms, 12 k-points) on 16 vCPUs (AMD EPYC), summing to 15 min.", "r²SCAN+U+rVV10 single point, 38 runs (spin-polarised): from 17 s (18 atoms, 4 k-points) to 41 s (24 atoms, 4 k-points) on 4 vCPUs (AMD EPYC), summing to 19 min.", "PBEsol+U single point, 4 runs (6 atoms, spin-polarised): from 4 s to 5 s (both of those: 36 k-points, light settings) on 4 vCPUs (AMD EPYC), summing to 19 s.", "PBEsol+U search for the lowest filling of the orbitals, 2 runs (6 atoms, 36 k-points, spin-polarised, light settings): 3 to 9 s each on 4 vCPUs (AMD EPYC).", "PBEsol+U relaxation, 2 runs (6 atoms, spin-polarised): 14 s (72 k-points, 8 steps) and 19 s (300 k-points, 4 steps) on 4 vCPUs (AMD EPYC).", "PBEsol+U single point with band energies, 2 runs (6 atoms, 300 k-points, spin-polarised): 8 s (bands at 17 k-points) and 14 s (bands at 62 k-points) on 4 vCPUs (AMD EPYC).", "PBEsol+U DFPT permittivity and Born charges with their ground state (6 atoms, 144 k-points, further k-points of its own for the field's response, spin-polarised): 16 s on 16 vCPUs (AMD EPYC).", "phono3py and FourPhonon, phonon Boltzmann transport with three-phonon scattering and randomly sampled four-phonon processes, after a fit of force constants to given forces (3 atoms, 5,733 three-phonon q-points): 5.6 min on 16 vCPUs (AMD EPYC).", "Together these used 7.0 vCPU-hours."]}}